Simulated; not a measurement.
{"material": "amorphous SiO₂/largely crystalline HfO₂ with an oxide layer of 50% Gd and 50% Zr", "family": "dipole layers between amorphous silica and largely crystalline hafnia", "design": {"dopant": "Gd", "codopant": "Zr", "share": 50}, "added_cations_1e14_per_cm2": {"Gd": 3.63, "Zr": 3.63}, "method": "Learned potentials made this structure. NEP89 quenched the two films, and PET-MAD relaxed them, and then, with every mass set to 25 u, melted the middle of the stack at 5000 K, held it at 3200 K for 4.5 ps, cooled it to 1400 K in 9 ps and then to 100 K, and relaxed it. r²SCAN in VASP at 420 eV (PAW, Γ point, dipole correction) then relaxed it for up to 12 steps, towards 0.12 eV/Å. Atoms tagged 0 stayed where the potentials put them, and those tagged 2 moved as one body. A threshold shift is the vacuum step of a blank, which is the same stack with a layer of HfO₂, less this stack's. The learned potential is poor for open 4f shells, so it melted Y in place of Gd, and only the DFT relaxation tells the two apart. There Gd is trivalent, with its 4f electrons held in the core, so their levels are left out of the gap. Our DFT code has no PAW file of Eu, Gd or Yb with 4f in the core, so VASP calculated these cells. The undoped ones are our DFT code's.", "check_against_measurements": "This method missed its check: for six elements, differences between mean shifts were 0.32 V off, where 0.25 was allowed and predicting no change gives 0.44. That supports a large change's direction, and not its size. The other quantities are unchecked. Measured with Gd alone, in other stacks: about −0.35 V from a cap of unknown dose, though +0.11 V without the gate's silicon overlayer (Caraveo-Frescas et al., Applied Physics Letters, 2012). No measured shift was compared for Zr.", "limits": "There is no silicon channel, gate metal or fixed charge, and the layer was put at the interface by hand. The potentials have no explicit long-range electrostatics. PET-MAD's energies favour large dipoles more than r²SCAN's do, so it probably exaggerates differences between layers. The slab's free faces can set its gap. The melt's height is fixed by an assumed volume for each oxide, which the added thickness mostly repeats.", "note": "This is one small glass. Its step scatters from glass to glass by 0.6 to 1.2 V, depending on the layer, so only the mean of many is a prediction. A state's shares are of its weight inside VASP's PAW spheres, and another division would give other shares.", "zero_of_the_shifts": "The blank only adds HfO₂ to HfO₂, which should shift nothing, yet its vacuum step lies 0.26 ± 0.05 V from that of the stack with no layer, for an unknown cause. So the zero of these shifts is unsure by about that much, and those from the blank were mostly more negative than the measured ones. This layer's mean shift is negative from the blank and positive from the stack with no layer, so the calculation doesn't show which way it moves a threshold.", "threshold_shift_of_all_cells_V": {"mean": -0.202, "standard_error": 0.063, "cells": 128, "mean_from_the_stack_with_no_layer": 0.063}, "r2SCAN": {"vacuum_step_hafnia_less_silica_eV": -0.768, "slab_gap_eV": 4.233, "highest_filled_state_shares": {"O": 0.93, "Si": 0.0, "Hf": 0.05, "Zr": 0.0, "Gd": 0.02}, "lowest_empty_state_shares": {"O": 0.13, "Si": 0.01, "Hf": 0.09, "Zr": 0.72, "Gd": 0.05}, "threshold_shift_V": -1.128, "largest_force_left_eV_per_angstrom": 0.057, "dopants": {"Gd": {"effective_coordination_number": 5.48, "oxygen_bond_angstrom": 2.29, "share_of_its_oxygens_on_Si": 0.13, "share_of_its_oxygens_on_Hf": 0.78}, "Zr": {"effective_coordination_number": 5.03, "oxygen_bond_angstrom": 2.059, "share_of_its_oxygens_on_Si": 0.39, "share_of_its_oxygens_on_Hf": 0.5}}, "Si_O_Si_bridges": 44, "oxygens_on_one_Si": 8, "O_O_bonds": 0}, "structure_from_the_learned_potentials": {"cell_angstrom": [10.5, 10.5, 29.0], "elements": "O O O O Si Si O Si Si Si Si O O Si O O O O Si O O O Si O O O Si Si O Si Si Si Si O O O O Si O O O Si O Si O O O O Si O O O O O O Si Si O Si O O O O O Si O O O O Si O O Hf O O O O O O O O O O O O O O Hf O Hf O Hf O O Hf O O O O O Hf Hf O Hf O O O O O Hf O Hf Hf Hf O Hf O Hf O Hf O O O O O O Hf Hf Hf O Hf O O O Hf Hf Hf O O O O Hf Hf O O O O Zr Zr O O O Gd Gd Gd Zr Gd O O O O Zr O O O O", "tags": "1110011010111111010010010010010001010111011110111000001101001110101001011121111211222112221122121211212122222221122212121212111222121121211211121111111111111111111111", "positions_angstrom": [[1.602, 4.44, 11.136], [10.251, 8.087, 11.915], [4.359, 6.709, 11.004], [1.158, 9.436, 7.131], [10.282, 9.322, 7.938], [9.244, 4.195, 13.186], [2.267, 8.769, 11.28], [3.871, 9.848, 6.446], [1.757, 5.042, 12.648], [7.702, 5.45, 6.397], [3.316, 0.517, 9.112], [6.772, 5.952, 10.564], [1.02, 6.748, 10.004], [9.55, 7.104, 12.992], [7.987, 7.05, 12.607], [4.764, 2.945, 15.606], [6.388, 6.367, 6.198], [3.239, 0.029, 13.149], [8.786, 3.986, 8.79], [4.925, 8.612, 6.276], [10.254, 4.551, 9.183], [4.45, 1.598, 8.767], [5.206, 7.167, 6.959], [9.769, 1.55, 10.08], [5.641, 7.363, 8.524], [8.546, 9.056, 5.358], [7.081, 5.816, 12.144], [4.771, 2.083, 7.254], [7.656, 3.997, 5.663], [1.152, 5.15, 9.715], [1.164, 9.407, 5.52], [3.706, 4.853, 7.854], [9.131, 0.048, 5.761], [4.811, 4.95, 9.055], [3.899, 6.18, 6.918], [8.104, 3.44, 10.155], [9.299, 10.493, 7.39], [8.8, 2.318, 11.117], [4.214, 7.734, 13.558], [10.225, 2.233, 16.7], [9.624, 7.906, 7.477], [0.539, 0.596, 10.038], [3.431, 5.046, 13.074], [7.417, 0.531, 13.172], [3.676, 0.181, 10.641], [0.422, 7.996, 5.112], [1.142, 0.551, 11.542], [9.735, 2.943, 12.303], [5.396, 6.292, 9.766], [3.931, 3.467, 7.022], [6.352, 2.299, 7.122], [4.395, 0.877, 6.211], [0.125, 0.099, 5.054], [2.744, 9.601, 5.261], [10.058, 5.523, 12.641], [2.551, 10.288, 11.747], [9.46, 7.758, 5.841], [1.811, 6.668, 12.524], [7.792, 2.586, 6.468], [8.871, 6.288, 5.621], [6.784, 9.6, 12.727], [7.704, 1.379, 11.813], [7.702, 4.426, 12.704], [8.246, 1.367, 5.478], [4.304, 6.41, 12.631], [8.867, 2.793, 7.679], [1.773, 1.083, 9.077], [2.251, 5.004, 8.553], [7.91, 5.144, 8.003], [1.187, 7.616, 11.355], [3.472, 9.816, 8.033], [0.06, 9.62, 9.502], [0.384, 3.974, 15.992], [1.941, 5.57, 16.27], [1.438, 9.453, 23.943], [5.618, 9.522, 19.978], [2.849, 0.443, 18.189], [10.419, 9.869, 16.711], [5.624, 5.982, 19.947], [6.681, 5.954, 23.946], [0.312, 2.349, 19.742], [3.181, 4.298, 18.303], [1.753, 7.702, 22.126], [9.496, 9.457, 23.894], [9.492, 5.962, 23.901], [8.36, 9.497, 20.307], [5.608, 2.453, 19.937], [5.533, 0.705, 23.515], [4.283, 4.212, 21.933], [8.125, 5.958, 22.424], [7.666, 9.615, 16.558], [4.434, 7.761, 19.82], [4.283, 0.705, 21.928], [7.009, 4.207, 22.13], [7.151, 5.981, 18.577], [7.008, 0.706, 22.13], [3.11, 5.985, 20.25], [4.239, 5.965, 23.891], [8.419, 5.951, 20.261], [0.48, 4.388, 18.022], [5.537, 4.206, 23.518], [4.266, 0.622, 19.77], [7.007, 7.706, 22.133], [4.515, 4.224, 19.782], [1.756, 0.705, 22.126], [9.535, 0.706, 21.94], [9.495, 2.456, 23.895], [6.682, 9.456, 23.946], [1.754, 4.208, 22.121], [2.871, 9.454, 22.41], [4.24, 9.457, 23.883], [9.716, 0.671, 19.923], [1.655, 9.264, 17.649], [0.29, 0.704, 23.521], [9.534, 4.208, 21.941], [5.533, 7.706, 23.519], [3.095, 7.636, 18.24], [0.291, 4.205, 23.522], [5.774, 7.804, 18.095], [0.288, 7.703, 23.524], [0.437, 7.477, 17.95], [1.437, 5.951, 23.944], [8.341, 7.787, 18.51], [1.438, 2.458, 23.937], [8.366, 4.189, 18.395], [3.133, 2.403, 20.223], [7.122, 2.521, 18.644], [2.874, 5.956, 22.413], [8.123, 9.456, 22.422], [4.24, 2.457, 23.882], [9.782, 4.2, 19.803], [6.682, 2.456, 23.942], [1.347, 4.222, 13.98], [7.27, 2.209, 16.428], [8.125, 2.456, 22.421], [9.867, 7.729, 19.837], [2.872, 2.458, 22.408], [5.959, 4.236, 18.044], [8.349, 2.483, 20.323], [9.536, 7.703, 21.94], [0.447, 5.956, 20.008], [1.862, 5.92, 18.473], [7.075, 9.48, 18.571], [4.282, 7.704, 21.93], [6.068, 1.09, 13.977], [7.622, 6.141, 16.567], [8.385, 0.775, 18.388], [4.964, 9.635, 13.567], [3.269, 4.373, 15.269], [5.022, 9.713, 15.518], [3.161, 9.415, 20.331], [9.84, 7.412, 14.495], [4.26, 7.707, 16.265], [1.921, 2.449, 18.267], [6.647, 4.422, 15.755], [5.56, 1.186, 16.007], [9.166, 7.893, 16.411], [8.648, 0.592, 14.209], [2.466, 8.801, 16.014], [0.364, 9.56, 19.562], [2.093, 2.924, 16.082], [9.016, 0.729, 16.204], [9.166, 4.097, 14.792], [4.769, 5.638, 15.687], [5.713, 0.738, 18.046], [5.755, 5.815, 13.034]]}, "structure_after_r2SCAN": {"cell_angstrom": [10.5, 10.5, 29.0], "elements": "O O O O Si Si O Si Si Si Si O O Si O O O O Si O O O Si O O O Si Si O Si Si Si Si O O O O Si O O O Si O Si O O O O Si O O O O O O Si Si O Si O O O O O Si O O O O Si O O Hf O O O O O O O O O O O O O O Hf O Hf O Hf O O Hf O O O O O Hf Hf O Hf O O O O O Hf O Hf Hf Hf O Hf O Hf O Hf O O O O O O Hf Hf Hf O Hf O O O Hf Hf Hf O O O O Hf Hf O O O O Zr Zr O O O Gd Gd Gd Zr Gd O O O O Zr O O O O", "tags": "1110011010111111010010010010010001010111011110111000001101001110101001011121111211222112221122121211212122222221122212121212111222121121211211121111111111111111111111", "positions_angstrom": [[1.575, 4.41, 11.105], [10.234, 8.062, 11.928], [4.35, 6.655, 10.986], [1.158, 9.436, 7.131], [10.282, 9.322, 7.938], [9.247, 4.154, 13.169], [2.255, 8.744, 11.264], [3.871, 9.848, 6.446], [1.712, 5.001, 12.624], [7.702, 5.45, 6.397], [3.323, 0.512, 9.12], [6.778, 5.924, 10.539], [0.995, 6.738, 10.004], [9.52, 7.062, 12.983], [7.955, 6.982, 12.609], [4.639, 2.802, 15.6], [6.388, 6.367, 6.198], [3.278, -0.044, 13.151], [8.786, 3.986, 8.79], [4.925, 8.612, 6.276], [10.252, 4.55, 9.155], [4.45, 1.598, 8.767], [5.206, 7.167, 6.959], [9.769, 1.512, 10.085], [5.641, 7.363, 8.524], [8.546, 9.056, 5.358], [7.068, 5.744, 12.118], [4.771, 2.083, 7.254], [7.656, 3.997, 5.663], [1.139, 5.148, 9.7], [1.164, 9.407, 5.52], [3.706, 4.853, 7.854], [9.131, 0.048, 5.761], [4.833, 4.936, 9.029], [3.899, 6.18, 6.918], [8.113, 3.413, 10.147], [9.299, 10.493, 7.39], [8.793, 2.282, 11.114], [4.208, 7.636, 13.54], [10.115, 2.205, 16.698], [9.624, 7.906, 7.477], [0.551, 0.574, 10.052], [3.384, 4.969, 13.039], [7.424, 0.468, 13.173], [3.686, 0.147, 10.639], [0.422, 7.996, 5.112], [1.166, 0.53, 11.553], [9.745, 2.902, 12.29], [5.403, 6.276, 9.754], [3.931, 3.467, 7.022], [6.352, 2.299, 7.122], [4.395, 0.877, 6.211], [0.125, 0.099, 5.054], [2.744, 9.601, 5.261], [10.045, 5.49, 12.608], [2.568, 10.25, 11.754], [9.46, 7.758, 5.841], [1.804, 6.629, 12.51], [7.792, 2.586, 6.468], [8.871, 6.288, 5.621], [6.817, 9.53, 12.703], [7.697, 1.352, 11.827], [7.713, 4.36, 12.654], [8.246, 1.367, 5.478], [4.283, 6.314, 12.608], [8.867, 2.793, 7.679], [1.78, 1.077, 9.091], [2.251, 5.004, 8.553], [7.91, 5.144, 8.003], [1.169, 7.598, 11.359], [3.472, 9.816, 8.033], [0.069, 9.604, 9.502], [0.304, 3.931, 15.996], [1.872, 5.484, 16.267], [1.302, 9.355, 23.916], [5.486, 9.426, 19.955], [2.762, 0.328, 18.186], [10.337, 9.83, 16.792], [5.487, 5.89, 19.932], [6.545, 5.856, 23.918], [0.145, 2.261, 19.712], [3.052, 4.205, 18.308], [1.617, 7.604, 22.099], [9.36, 9.36, 23.866], [9.356, 5.864, 23.873], [8.212, 9.427, 20.29], [5.474, 2.361, 19.909], [5.397, 0.607, 23.487], [4.147, 4.114, 21.906], [7.989, 5.86, 22.396], [7.569, 9.544, 16.553], [4.311, 7.667, 19.81], [4.147, 0.607, 21.901], [6.872, 4.109, 22.103], [7.019, 5.898, 18.58], [6.871, 0.608, 22.102], [2.977, 5.892, 20.237], [4.103, 5.867, 23.864], [8.283, 5.85, 20.244], [0.352, 4.337, 18.012], [5.401, 4.108, 23.49], [4.148, 0.526, 19.761], [6.871, 7.608, 22.105], [4.39, 4.125, 19.769], [1.62, 0.607, 22.099], [9.399, 0.608, 21.912], [9.359, 2.358, 23.867], [6.546, 9.358, 23.918], [1.617, 4.111, 22.093], [2.735, 9.356, 22.382], [4.104, 9.359, 23.856], [9.574, 0.575, 19.917], [1.563, 9.159, 17.696], [0.154, 0.606, 23.494], [9.398, 4.111, 21.914], [5.396, 7.608, 23.491], [2.978, 7.53, 18.241], [0.155, 4.107, 23.494], [5.662, 7.706, 18.098], [0.152, 7.605, 23.497], [0.335, 7.39, 17.975], [1.301, 5.853, 23.917], [8.215, 7.699, 18.528], [1.302, 2.36, 23.91], [8.238, 4.093, 18.384], [3.009, 2.297, 20.212], [6.998, 2.433, 18.636], [2.737, 5.858, 22.385], [7.987, 9.358, 22.395], [4.104, 2.359, 23.855], [9.646, 4.111, 19.788], [6.545, 2.358, 23.914], [1.278, 4.186, 13.952], [7.176, 2.114, 16.434], [7.989, 2.358, 22.393], [9.742, 7.628, 19.836], [2.736, 2.36, 22.38], [5.84, 4.151, 18.048], [8.201, 2.382, 20.308], [9.399, 7.605, 21.912], [0.31, 5.856, 20.01], [1.745, 5.827, 18.486], [6.95, 9.388, 18.565], [4.146, 7.607, 21.903], [6.07, 0.985, 13.992], [7.525, 6.064, 16.581], [8.264, 0.692, 18.38], [4.991, 9.525, 13.543], [3.186, 4.258, 15.239], [4.95, 9.603, 15.493], [3.03, 9.314, 20.306], [9.811, 7.329, 14.492], [4.131, 7.596, 16.234], [1.786, 2.332, 18.241], [6.587, 4.32, 15.735], [5.474, 1.065, 16.008], [9.078, 7.819, 16.416], [8.65, 0.52, 14.215], [2.33, 8.736, 16.036], [0.219, 9.46, 19.587], [1.968, 2.853, 16.048], [8.947, 0.67, 16.232], [9.123, 4.064, 14.771], [4.69, 5.513, 15.626], [5.609, 0.642, 18.045], [5.727, 5.687, 12.984]]}, "run_times": ["melt and quench of 2 cells with the learned potential PET-MAD, 64 runs (166 atoms): 2,068 to 4,930 s each on 4 vCPUs (AMD EPYC, Intel Xeon).", "r²SCAN relaxation in VASP, 128 runs (166 atoms): 1,004 to 11,550 s each on 16 vCPUs (AMD EPYC, Intel Xeon).", "HSE06 single point in VASP, 4 runs (166 atoms): 1,607 to 2,056 s each on 16 vCPUs (AMD EPYC, Intel Xeon)."]}